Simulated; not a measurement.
{"formula": "Sc2PdZn16", "space_group": "R3m", "property": "optical response and colour of a metal", "method": {"name": "r²SCAN", "program": "dft", "known_error": "In our tests on 21 metals, its reflectance near 633 nm missed the measured one by 4 percentage points in the median, but by 19 to 28 in copper, TiN and AuAl₂, and in an earlier test by 38 in VN."}, "notes": ["The spectrum is that of independent particles, without local fields or spin–orbit coupling. The free electrons' damping isn't calculated, but taken as 0.1 eV. The transitions between bands are smeared by 0.1 eV, and their lifetimes, which would smooth peaks and dips, are left out.", "A reflectance is a flat surface's at normal incidence, and the colour is that of its mirror reflection in daylight. They and ε are means over polarisations. The film is free-standing and has that mean ε, and the sunlight is AM1.5G. The sphere is far smaller than the wavelength, and a value for a range is a mean over photon energy. The dip is the lowest clear local minimum from 390 to 750 nm, and its place is only rough.", "The lowest plasmon is taken as the first energy at which ε₁ rises through zero with an ε₂ under 2, or under 5 if that zero is sharp. The strongest peak of energy loss can lie far higher. Over 8 eV ε₁ often grazes zero, so the plasmon can be many eV wide, and another zero could have counted. Its energy hasn't been tested against measurement."], "structure": {"cell": {"a": 8.731, "c": 12.862}, "sites": [["Sc", "3a", 0, 0, 0], ["Sc", "3a", 0, 0, 0.3323], ["Pd", "3a", 0, 0, 0.5673], ["Zn", "3a", 0, 0, 0.7701], ["Zn", "9b", 0.1637, 0.8363, 0.1485], ["Zn", "9b", 0.1659, 0.8341, 0.4975], ["Zn", "9b", 0.1736, 0.8264, 0.8463], ["Zn", "18c", 0.0354, 0.3681, 0.3302]], "relaxed_in": "r²SCAN", "starting_structure": "a calculated one from the Alexandria database"}, "values": {"unscreened_plasma_energy_of_free_electrons_eV": 3.63, "least_unscreened_plasma_energy_over_polarisations_eV": 3.42, "polarisation_of_plasmon_and_onset": "along c", "lowest_plasmon_eV": 12.92, "interband_onset_eV": null, "reflectance_percent": {"450 nm": 57, "550 nm": 54, "633 nm": 54, "650 nm": 55}, "permittivity_at_633_nm": {"ε1": -0.51, "ε2": 20}, "dip_in_reflectance": {"wavelength_nm": 520, "reflectance_percent": 53}, "interband_ε2": {"0.5 eV": 144, "0.75 eV": 65, "1 eV": 39, "1.25 eV": 26, "1.5 eV": 20, "2 eV": 20, "3 eV": 21, "5 eV": 5.9}, "plasmonic_quality_−ε1/ε2_at_633_nm": 0.03, "colour_CIELAB": {"L*": 78, "a*": 2, "b*": -2, "C*": 3}, "sunlight_absorbed_by_an_opaque_piece_percent": 36, "daylight_through_a_10_nm_film_percent": 21, "width_of_hyperbolic_range_eV": 0.0, "absorption_of_a_small_sphere_in_water_um2_per_um3": {"400 to 700 nm": 12, "700 to 1350 nm": 5.1}, "mean_interband_ε2_from_800_to_2500_nm": 50}, "ground_state": {"method": "r²SCAN", "program": "dft", "energy_above_hull_meV_per_atom": 8, "magnetic_order": "none"}, "notes_on_the_results": {"notes": ["The free electrons' plasma energy is 3.63 eV (3.4 across c and 4.0 along c). The plasmon is given for light polarised along c, where the crystal conducts best. That polarisation's ε₁ first rises through zero at 2.04 eV, but with an ε₂ of 18 that is too damped to count as a plasmon. The lowest zero that is sharp, or has little loss, is the plasmon at 12.92 eV.", "For light polarised along c, the ε₂ of the transitions between bands is already over 1 at 0.3 eV, the lowest energy that is looked at, so no onset is given. A clear window, in which it stays under 1 just above the plasmon, is looked for only where the plasmon lies under 5 eV.", "The absorption of a small sphere of it in water has no strong, clear peak between 0.5 and 5 eV, but rises to 66 μm² per μm³ by 5 eV. The sphere's plasmon needs ε₁ near −3.5 and a small ε₂.", "From 2.04 eV to 2.54 eV, ε₁ is negative for one polarisation and positive for another, and that is the widest of several such stretches. But to count as hyperbolic it has to be larger in size than ε₂ in both, and no such range is 0.05 eV wide. Within that stretch it comes nearest at 2.20 eV, where ε is −1.3 + 21i across c and 2.0 + 19i along c."]}, "run_times": {"this_property": ["r²SCAN single point with independent-particle optics (19 atoms, 200 k-points, 219 bands, k·p interpolation between the k-points): 4.5 min on 4 vCPUs (AMD EPYC)."]}}